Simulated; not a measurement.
{"formula": "SrEr2O4", "space_group": "Pnma", "property": "lattice thermal conductivity", "of": {"temperature_K": 600}, "method": {"name": "the phonons' Boltzmann equation with three-phonon, four-phonon and isotope scattering, and wave-like tunnelling between branches, on forces from r²SCAN", "program": "Our DFT code, phono3py 4.13 and FourPhonon 1.3, with our own scripts for the force constants", "known_error": "In our test of r²SCAN near 300 K on 7 crystals with such strongly damped phonons, it was typically a factor of 1.4 from the measured value, and mostly too low."}, "notes": ["The crystal is taken as perfectly ordered, and any mixing of its elements on one kind of site, as in a solid solution, would usually lower the conductivity, and greatly if their masses differ widely.", "The conductivity is a mean over directions, for the perfect lattice as it is at 0 K, whether or not that survives to this temperature.", "The force constants were fitted to the forces in 50 randomly displaced supercells, with Born charges found by perturbation theory in our DFT code with r²SCAN.", "The strongest bonds set the cubic forces' share, which says little of a loosely held atom.", "The carriers' medians are weighted by the heat that each mode carries, and that of the free path needn't be the product of the other two. These medians follow whichever modes still carry the heat, so more scattering can raise them.", "The carriers' speed along a direction is only its part that way, and the figures that name no direction are of the mean.", "Branches are counted from the lowest at each wavevector.", "The phonons' mesh has 195 wavevectors, and a listed mode's share of the heat is that of all its equivalent wavevectors together. The modes nearest Γ also stand for the longer waves that the mesh misses, so their shares, and those of the lowest frequencies, depend on the mesh.", "Tunnelling between branches is in the conductivity, and is left out of the shares of the heat and of the medians.", "The 4f levels of Er, which scatter phonons and hold heat in a real crystal, are left out.", "An element's sites are numbered in the order in which the structure lists them.", "Wavevectors q are in the reciprocal axes of the conventional cell.", "Our tests of these vibrations against measurement had no crystal with a partly filled 4f shell in the core.", "The remaining notes are on the crystal's structure and ground state.", "Er is calculated as trivalent, with its 4f electrons held in the core, so their moment and levels are left out. Its PAW file is pslibrary's, regenerated with an added f projector that was set by agreement with VASP.", "The gap in r²SCAN is usually too narrow, but the 4f levels that are left out, above all Pr's and Tb's, can really lie inside a wide gap, and make the real one narrower still."], "caution": "Some of these results are doubtful; see the notes after them.", "structure": {"cell": {"a": 9.999, "b": 3.366, "c": 11.805}, "sites": [["Sr", "4c", 0.247, 0.25, 0.1502], ["Er", "4c", 0.0756, 0.25, 0.388], ["Er", "4c", 0.0777, 0.25, 0.8903], ["O", "4c", 0.0746, 0.25, 0.5768], ["O", "4c", 0.2893, 0.25, 0.828], ["O", "4c", 0.3762, 0.25, 0.52], ["O", "4c", 0.4837, 0.25, 0.2835]], "relaxed_in": "r²SCAN", "starting_structure": "a calculated one from the Materials Project"}, "values": {"conductivity_W_per_m_K": 2.8, "conductivity_by_axis_W_per_m_K": {"a": 2.0, "b": 4.4, "c": 1.9}, "isotopically_pure_conductivity_W_per_m_K": 2.8, "conductivity_in_100_nm_grains_W_per_m_K": 2.3, "conductivity_by_axis_within_one_100_nm_grain_W_per_m_K": {"a": 1.6, "b": 3.7, "c": 1.6}, "frequency_below_which_heat_is_carried_in_100_nm_grains_cm-1": {"50%": 74, "90%": 163}, "percent_of_heat_by_the_lowest_three_branches_in_100_nm_grains": 42, "lattice_thermal_diffusivity_mm2_per_s": 1.0, "isochoric_heat_capacity_MJ_per_m3_K": 2.78, "heat_carriers": {"median_free_path_nm": 13, "median_speed_km_per_s": 2.6, "median_lifetime_ps": 4.4, "percent_of_heat_capacity_that_carries_half_the_heat": 0.86}, "heat_carriers_along_the_best_direction": {"median_speed_km_per_s": 2.0, "median_lifetime_ps": 2.7, "percent_of_heat_capacity_that_carries_half_the_heat": 1.4}, "heat_carriers_along_the_worst_direction": {"median_speed_km_per_s": 2.0, "median_lifetime_ps": 7.9, "percent_of_heat_capacity_that_carries_half_the_heat": 0.2}, "frequency_below_which_heat_is_carried_cm-1": {"50%": 60, "90%": 151}, "percent_of_heat_by_frequency_cm-1": {"0 to 20": 4, "20 to 40": 22, "40 to 60": 24, "60 to 80": 12, "80 to 100": 9, "100 to 120": 10, "120 to 140": 7, "140 to 160": 5, "160 to 180": 2, "180 to 200": 2, "over 200": 4}, "percent_of_heat_by_branch": {"1": 17, "2": 21, "3": 14, "4": 3, "5": 5, "6": 1, "7 to 84": 38}, "modes_that_carry_the_most_heat": [{"branch": 3, "at": "q = (0, 1/13, 0)", "equivalent_wavevectors": 2, "frequency_cm-1": 46, "speed_km_per_s": 5.8, "lifetime_ps": 22, "percent_of_heat": 6.2}, {"branch": 2, "at": "q = (1/5, 1/13, 1/3)", "equivalent_wavevectors": 8, "frequency_cm-1": 43, "speed_km_per_s": 3.0, "lifetime_ps": 14, "percent_of_heat": 3.4}, {"branch": 3, "at": "q = (1/5, 1/13, 0)", "equivalent_wavevectors": 4, "frequency_cm-1": 53, "speed_km_per_s": 5.3, "lifetime_ps": 8.3, "percent_of_heat": 3.2}, {"branch": 2, "at": "q = (0, 1/13, 1/3)", "equivalent_wavevectors": 4, "frequency_cm-1": 39, "speed_km_per_s": 2.9, "lifetime_ps": 21, "percent_of_heat": 3.0}, {"branch": 2, "at": "q = (1/5, 0, 0)", "equivalent_wavevectors": 2, "frequency_cm-1": 19, "speed_km_per_s": 2.8, "lifetime_ps": 36, "percent_of_heat": 1.9}, {"branch": 1, "at": "q = (0, 0, 1/3)", "equivalent_wavevectors": 2, "frequency_cm-1": 27, "speed_km_per_s": 2.7, "lifetime_ps": 23, "percent_of_heat": 1.9}, {"branch": 2, "at": "q = (1/5, 1/13, 0)", "equivalent_wavevectors": 4, "frequency_cm-1": 32, "speed_km_per_s": 3.1, "lifetime_ps": 14, "percent_of_heat": 1.9}, {"branch": 3, "at": "q = (1/5, 0, 0)", "equivalent_wavevectors": 2, "frequency_cm-1": 32, "speed_km_per_s": 4.8, "lifetime_ps": 12, "percent_of_heat": 1.9}], "heat_capacity_weighted_anharmonic_linewidth_percent_of_frequency": 5.3, "cubic_forces_at_classical_thermal_displacements_percent_of_harmonic": 21, "four_phonon_percent_of_heat_carrying_phonons_scattering": 13, "tunnelling_percent_of_conductivity": 20}, "ground_state": {"method": "r²SCAN", "program": "our DFT code", "energy_above_hull_meV_per_atom": 0, "magnetic_order_without_4f_moments": "none"}, "notes_on_the_results": {"notes": ["The conductivity would be 13% higher without four-phonon scattering, and 1% lower in the relaxation-time approximation.", "Our own correction for the longest sound waves, which phono3py's mesh samples poorly, gives 12% of the conductivity.", "The grains' walls are taken to scatter every phonon. The conductivity in grains includes 0.54 W/(m K) of tunnelling, which was calculated again with the walls' scattering added to the modes' widths. The values by axis within one grain include tunnelling.", "Tunnelling isn't calculated again for the mean values without four-phonon scattering and with one isotope of each element, but is held at 0.54 W/(m K).", "By the fitted force constants, the lowest optical mode at Γ is 59 cm⁻¹, moving the atoms mostly along b, with 84% of its kinetic energy on Er (84% on Er1); and the lowest mode of the waves that double the cell, at q = (0, 0, 1/2), is 39 cm⁻¹, moving the atoms mostly along a, with 70% of its kinetic energy on Er (37% on Er1 and 34% on Er2), 17% on Sr and 12% on O. Under 40 cm⁻¹ the fit can be off by tens of cm⁻¹, and can hide a weak instability. A mode can be low because its atoms are heavy, so these shares needn't show which atom is held most loosely.", "At 600 K its phonons are strongly damped. Heat then also shifts their frequencies, which is left out, and can change the value by a third or more.", "A separate calculation of its harmonic spectrum, by frozen waves, found no imaginary mode at its own wavevectors."]}, "run_times": {"this_property": ["Drawing of randomly displaced supercells: 2 s on 4 vCPUs (Intel Xeon).", "Our DFT code, r²SCAN single point, 54 runs: from 10 s (140 atoms, 1 k-point) to 52 s (140 atoms, 2 k-points) on 16 vCPUs (AMD EPYC), summing to 15 min.", "Our DFT code, r²SCAN DFPT permittivity and Born charges with their ground state (28 atoms, 24 k-points, 160-point k-mesh for the field's response in a reduced basis): 6.5 min on 16 vCPUs (AMD EPYC).", "phono3py and FourPhonon, phonon Boltzmann transport with three-phonon scattering and randomly sampled four-phonon processes, after a fit of force constants to given forces (28 atoms, 195 three-phonon q-points): 8.1 min on 16 vCPUs (AMD EPYC).", "Together these used 7.9 vCPU-hours."]}}